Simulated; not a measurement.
{"formula": "V2O3F3", "space_group": "P1", "property": "orbital make-up of the electronic states", "method": {"name": "r²SCAN+U (U = 1 eV on V), with Löwdin's projections of the states", "program": "our DFT code", "known_error": "In our tests on eleven compounds of Cr to Ni, VASP's U, which acts on other orbitals than our DFT code's, gave the d states 1 to 9 points more of the valence edge, in one made the lowest empty state another band's, and moved the d states' centre up by up to 0.4 eV and the anion's p down by up to 0.6 in the five where those were compared, while another choice of orbitals often changes a share by 10 to 60% of itself."}, "notes": ["Our DFT code projects the states on free atoms' orbitals, made orthogonal by Löwdin's method, and our own script averages over energy, so counts and shares are approximate.", "A shell's centre is the mean energy of the middle 80% of its filled states, over all its element's atoms, and its marks are the means around their 10% and 90% points. Its count includes its share of the bonds, so a formally empty shell has one too.", "What a shell has below the lowest energy that is counted, as in the 2s bands of N, O and F, is left out, so its count can be short.", "Energies are from the valence-band top, and states are counted down to −12 eV. A shell may have gaps between its marks, so its centre is a mean and needn't be a level. Weight in a distant band can pull a mark far out, and the centre too.", "The U lowers the filled states of the shell that it acts on and raises the empty ones, so these figures depend on its size.", "The shares of the highest filled and the lowest empty state are means over any states that are degenerate with them. Those within 0.3 eV can differ, since a flatter band nearby can outweigh that state.", "The rest of the states lies in shells that aren't named, such as most elements' outer s, or in no orbital, as between the atoms. Most metals' empty p shells aren't projected on, so their neighbours' counts and shares take in part of that weight.", "The remaining notes are on the crystal's structure and ground state.", "r²SCAN+U can choose the wrong magnetic order, or give one to a crystal that really has none.", "A U can give moments to a compound with one d electron that really has none, as it does the metal SrVO₃, and VO₂, whose ions really pair."], "caution": "The crystal's structure or ground state is in some doubt; see the notes after the results.", "structure": {"cell": {"a": 5.136, "b": 5.149, "c": 12.958, "alpha": 89.13, "beta": 89.32, "gamma": 60.34}, "sites": [["V", "1a", 0, 0, 0], ["V", "1a", 0.0131, 0.9736, 0.5115], ["V", "1a", 0.3123, 0.3375, 0.8409], ["V", "1a", 0.4113, 0.3154, 0.3389], ["V", "1a", 0.6719, 0.6546, 0.6654], ["V", "1a", 0.723, 0.6787, 0.1762], ["O", "1a", 0.0484, 0.5409, 0.7599], ["O", "1a", 0.1428, 0.2282, 0.9272], ["O", "1a", 0.3833, 0.7388, 0.5923], ["O", "1a", 0.4538, 0.5311, 0.2564], ["O", "1a", 0.6006, 0.9645, 0.2567], ["O", "1a", 0.6973, 0.2147, 0.4189], ["O", "1a", 0.7212, 0.0711, 0.9272], ["O", "1a", 0.8149, 0.8816, 0.5907], ["O", "1a", 0.9452, 0.7305, 0.0968], ["F", "1a", 0.0202, 0.3947, 0.2618], ["F", "1a", 0.1168, 0.6284, 0.4223], ["F", "1a", 0.2706, 0.0569, 0.4228], ["F", "1a", 0.2995, 0.6462, 0.9212], ["F", "1a", 0.3893, 0.8583, 0.0908], ["F", "1a", 0.4666, 0.9729, 0.765], ["F", "1a", 0.6256, 0.3854, 0.7598], ["F", "1a", 0.804, 0.3021, 0.0998], ["F", "1a", 0.9623, 0.3122, 0.5896]], "relaxed_in": "r²SCAN+U (U = 1 eV on V)", "starting_structure": "a calculated one from the Materials Project"}, "values": {"filled_shells": {"V 3d": {"electrons_per_atom": 2.8, "centre_eV": -4.19, "lower_mark_eV": -6.3, "upper_mark_eV": -0.6}, "O 2p": {"electrons_per_atom": 4.6, "centre_eV": -3.58, "lower_mark_eV": -5.7, "upper_mark_eV": -1.8}, "F 2p": {"electrons_per_atom": 5.6, "centre_eV": -4.61, "lower_mark_eV": -6.4, "upper_mark_eV": -2.8}}, "shares_within_0.3_eV_of_the_valence_band_top_percent": {"V 3d": 81, "F 2p": 11, "O 2p": 7, "the rest": 1}, "shares_within_0.3_eV_of_the_conduction_band_bottom_percent": {"V 3d": 77, "O 2p": 17, "F 2p": 4, "the rest": 2}, "shares_of_the_highest_filled_state_percent": {"V 3d": 80, "F 2p": 10, "O 2p": 9, "the rest": 1}, "shares_of_the_lowest_empty_state_percent": {"V 3d": 80, "O 2p": 16, "F 2p": 3, "the rest": 2}}, "ground_state": {"method": "r²SCAN+U", "program": "our DFT code", "energy_above_hull_meV_per_atom": 13, "magnetic_order": "antiferromagnetic"}, "notes_on_the_results": {"notes": ["The remaining notes are on the crystal's structure and ground state.", "Another structure of this formula, one built by analogy in space group P-1, is large and not calculated here, and lies about 7 meV per atom below the crystal by learned potentials' estimate. The estimate rests on a structure that a learned potential relaxed, and DFT didn't.", "The electrons with a U may settle in several states, and this is the lowest that a search found in this cell."]}, "run_times": {"this_property": ["Our DFT code, r²SCAN+U single point with density of states (48 atoms, 45 k-points, 385-point k-mesh for the density of states, spin-polarised): 26 min on 16 vCPUs (Intel Xeon)."]}}